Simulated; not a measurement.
{"material": "amorphous Si₂₉B₂₈Al₂₇Zr₁₆ oxynitride with 19% N", "family": "silicate glasses and oxynitrides", "design": {"base": "Al", "second": "Si", "second_percent": 29, "third": "Zr", "third_percent": 16, "fourth": "B", "fourth_percent": 28, "nitrogen": 19}, "nominal_atomic_percent": {"Al": 10.48, "B": 10.87, "N": 11.62, "O": 49.55, "Si": 11.26, "Zr": 6.21}, "method": "One cell of this glass, which learned potentials quenched from the melt and DFT then relaxed. One cell's values scatter about the glass's. Springs kept the hot anions from pairing. So fast a quench leaves more disorder than a real glass has, and the composition may really crystallise or unmix. VASP then calculated the cells in r²SCAN+rVV10 at one k-point, without spin. A cell counts as relaxed if no force is over 0.15 eV/Å. A learned potential proposes how the ions follow a strain or a field, and directions in which it slides are pinned. That can leave one cell's modulus a fifth too high. The moduli are Voigt's averages, an upper bound. Neighbours are counted within 1.32 times the cation's usual distance to its three nearest anions, and their means are over the cations. The mean bond length averages each kind of bond's median. The formation energy is from the elements' crystals and molecules, whose runs had their own cutoff and k-meshes, with no correction. The electrons' responses are plain r²SCAN's. The spectrum is of independent electrons on a finer mesh, with the empty bands raised by HSE06's shift. Tauc's line is fitted where α is 30,000 to 200,000 per cm, and no gap is given where it ends well below the cells' lowest transitions. The index is at 633 nm, from ε∞ in a finite field, with that spectrum's dispersion.", "check_against_measurements": {"summary": "Against measurements on dense films and bulk glasses of oxides and oxynitrides, this method's mean error, and its root-mean-square error in a change, were: density 1% low and 5% (45 cases); Young's modulus 18% low and 21% (29 cases); index 1% high and 3% (34 cases); dielectric constant κ 3% low and 37% (76 cases); Tauc gap 13% low and 23% (31 cases, and 1 with no value). Over amorphous materials of all sorts, they were 1% high and 2% for 50 bond lengths, and 1% high and 13% for 53 coordination numbers. No formation energy or thermal conductivity was compared.", "properties": {"density": {"bar": "met", "least_change_taken_as_resolved": "12%"}, "Young's modulus": {"bar": "missed, with an error in a change of 21% (23% among films), against a bar of 11% and 64% for predicting no change", "least_change_taken_as_resolved": "26%"}, "refractive index": {"bar": "missed, with an error in a change of 4.1% among films, against a bar of 3.5% and 19% for predicting no change", "least_change_taken_as_resolved": "7%"}, "dielectric constant κ": {"bar": "missed, with an error in a change of 37% (45% among films), against a bar of 15% and 90% for predicting no change", "least_change_taken_as_resolved": "45%"}, "Tauc gap": {"bar": "missed, with an error in a change of 23%, against a bar of 9% and 39% for predicting no change", "least_change_taken_as_resolved": "26%"}, "mean bond length": {"bar": "missed, with an error in a change of 2.7% among films, against a bar of 2% and 22% for predicting no change", "least_change_taken_as_resolved": "4%"}, "mean coordination number": {"bar": "missed, with an error in a change of 13% (15% among films), against a bar of 10% and 69% for predicting no change", "least_change_taken_as_resolved": "17%"}}}, "caution": "Some of these results are doubtful; see the notes after them.", "atoms_in_the_cell": {"Al": 11, "B": 11, "N": 12, "O": 51, "Si": 12, "Zr": 6}, "density_g_per_cm3": 3.002, "youngs_modulus_gpa": 98.607, "mean_coordination": 4.025, "mean_bond_length_angstrom": 1.759, "formation_energy_ev_per_atom": -2.607, "bulk_modulus_gpa": 75.382, "shear_modulus_gpa": 38.459, "failures": [], "structure_from_the_learned_potential": {"cubic_cell_side_angstrom": 10.813, "positions_angstrom": {"Al": [[4.704, 3.444, 9.793], [7.572, 0.427, 5.972], [7.089, 5.31, 6.623], [8.691, 3.822, 1.839], [4.883, 7.998, 10.088], [5.759, 8.938, 1.788], [1.703, 1.114, 8.831], [5.702, 0.531, 10.715], [6.223, 0.652, 3.238], [9.22, 3.984, 7.791], [7.961, 7.909, 0.115]], "B": [[2.948, 5.765, 9.237], [7.943, 1.084, 1.064], [4.039, 7.207, 4.804], [4.061, 2.389, 7.315], [10.006, 1.585, 8.919], [9.679, 6.45, 6.597], [9.027, 10.765, 3.59], [6.516, 2.76, 7.505], [1.205, 9.374, 4.522], [4.492, 1.783, 4.85], [4.317, 8.413, 7.087]], "N": [[5.52, 9.817, 3.357], [3.352, 7.113, 9.634], [8.271, 5.203, 0.731], [1.94, 9.767, 3.535], [1.847, 5.974, 8.277], [4.71, 8.127, 5.68], [7.461, 8.244, 1.821], [5.513, 2.132, 3.939], [1.449, 1.783, 3.96], [2.136, 4.206, 5.959], [10.362, 3.573, 2.565], [8.879, 5.285, 6.238]], "O": [[0.946, 0.514, 7.279], [4.315, 2.511, 6.013], [7.852, 0.525, 4.182], [6.857, 1.775, 6.708], [9.516, 7.329, 10.535], [0.875, 8.615, 8.688], [9.369, 5.169, 9.027], [8.354, 2.312, 1.095], [0.208, 6.199, 6.208], [5.201, 8.642, 8.161], [3.706, 4.389, 3.675], [9.917, 0.841, 3.107], [4.581, 7.743, 1.181], [6.604, 0.795, 1.486], [6.452, 6.915, 10.406], [3.256, 0.745, 2.022], [9.103, 2.287, 8.257], [3.632, 0.726, 4.711], [9.203, 9.446, 3.499], [0.201, 3.793, 7.39], [10.224, 2.794, 5.056], [2.978, 8.437, 7.311], [4.627, 6.969, 3.558], [8.606, 10.812, 0.533], [2.911, 6.548, 5.121], [0.485, 9.059, 5.532], [2.874, 5.818, 1.625], [6.807, 6.737, 7.5], [3.432, 4.548, 9.57], [9.323, 7.687, 7.067], [8.71, 10.199, 6.778], [1.135, 5.209, 3.686], [0.174, 5.221, 0.333], [6.944, 0.729, 9.509], [5.912, 4.956, 5.435], [5.166, 2.711, 8.157], [5.392, 9.638, 0.074], [9.681, 0.149, 9.026], [2.862, 2.089, 7.852], [9.259, 6.791, 3.545], [2.21, 2.843, 0.849], [4.509, 1.881, 10.75], [6.101, 4.196, 10.341], [0.347, 1.977, 9.456], [7.212, 3.896, 7.711], [7.863, 9.077, 9.433], [2.476, 0.488, 10.247], [6.331, 9.989, 6.032], [7.237, 8.072, 4.606], [5.616, 5.407, 1.764], [7.885, 4.222, 3.396]], "Si": [[10.673, 2.221, 3.543], [8.28, 8.078, 3.288], [2.972, 1.467, 0.607], [2.169, 7.66, 8.505], [5.866, 9.01, 4.774], [2.532, 0.512, 3.495], [4.27, 6.421, 2.043], [2.534, 5.053, 4.563], [9.575, 5.722, 10.505], [6.643, 5.424, 0.37], [1.156, 5.088, 7.045], [8.266, 10.639, 9.761]], "Zr": [[7.31, 8.528, 7.406], [5.8, 4.17, 3.728], [10.602, 9.579, 7.336], [1.36, 4.466, 1.64], [1.222, 2.351, 6.035], [9.822, 5.037, 4.263]]}}, "structure_relaxed_by_dft": {"cubic_cell_side_angstrom": 10.81, "positions_angstrom": {"Al": [[4.699, 3.439, 9.804], [7.569, 0.431, 5.975], [7.073, 5.307, 6.623], [8.698, 3.841, 1.839], [4.881, 8.001, 10.085], [5.759, 8.934, 1.789], [1.702, 1.127, 8.83], [5.697, 0.531, 10.715], [6.218, 0.653, 3.237], [9.215, 3.98, 7.779], [7.961, 7.903, 0.107]], "B": [[2.949, 5.76, 9.242], [7.937, 1.105, 1.065], [4.046, 7.201, 4.814], [4.054, 2.405, 7.318], [10.002, 1.589, 8.917], [9.667, 6.443, 6.603], [9.025, 10.765, 3.586], [6.512, 2.757, 7.512], [1.204, 9.355, 4.537], [4.489, 1.791, 4.855], [4.321, 8.412, 7.085]], "N": [[5.512, 9.814, 3.355], [3.356, 7.113, 9.626], [8.28, 5.224, 0.724], [1.937, 9.764, 3.554], [1.84, 5.965, 8.277], [4.724, 8.115, 5.686], [7.46, 8.234, 1.814], [5.513, 2.134, 3.945], [1.449, 1.787, 3.95], [2.132, 4.206, 5.954], [10.365, 3.582, 2.559], [8.863, 5.286, 6.235]], "O": [[0.942, 0.518, 7.283], [4.3, 2.529, 6.015], [7.846, 0.521, 4.184], [6.842, 1.772, 6.711], [9.515, 7.337, 10.504], [0.872, 8.602, 8.688], [9.378, 5.171, 9.006], [8.318, 2.343, 1.102], [0.201, 6.185, 6.206], [5.201, 8.658, 8.165], [3.72, 4.393, 3.669], [9.903, 0.854, 3.099], [4.589, 7.737, 1.178], [6.597, 0.792, 1.485], [6.452, 6.915, 10.39], [3.262, 0.739, 2.029], [9.094, 2.286, 8.251], [3.626, 0.728, 4.726], [9.21, 9.445, 3.496], [0.195, 3.776, 7.374], [10.226, 2.79, 5.048], [2.978, 8.433, 7.302], [4.637, 6.97, 3.562], [8.62, 0.03, 0.532], [2.917, 6.54, 5.123], [0.474, 9.035, 5.543], [2.891, 5.805, 1.62], [6.789, 6.738, 7.492], [3.43, 4.539, 9.579], [9.316, 7.686, 7.075], [8.708, 10.198, 6.773], [1.148, 5.206, 3.675], [0.182, 5.227, 0.319], [6.944, 0.736, 9.514], [5.892, 4.94, 5.448], [5.163, 2.714, 8.165], [5.391, 9.637, 0.075], [9.682, 0.146, 9.02], [2.854, 2.1, 7.854], [9.276, 6.794, 3.539], [2.204, 2.832, 0.854], [4.504, 1.878, 10.754], [6.103, 4.183, 10.35], [0.342, 1.976, 9.468], [7.214, 3.895, 7.713], [7.861, 9.081, 9.438], [2.476, 0.479, 10.238], [6.33, 9.986, 6.032], [7.243, 8.065, 4.596], [5.628, 5.409, 1.757], [7.896, 4.235, 3.403]], "Si": [[10.673, 2.228, 3.531], [8.288, 8.077, 3.278], [2.967, 1.453, 0.613], [2.171, 7.648, 8.5], [5.87, 9.005, 4.768], [2.53, 0.505, 3.503], [4.282, 6.417, 2.049], [2.54, 5.045, 4.561], [9.581, 5.73, 10.485], [6.651, 5.425, 0.36], [1.155, 5.074, 7.046], [8.269, 10.643, 9.763]], "Zr": [[7.302, 8.529, 7.409], [5.814, 4.169, 3.728], [10.597, 9.567, 7.343], [1.367, 4.473, 1.628], [1.238, 2.336, 6.025], [9.835, 5.043, 4.279]]}}, "notes_on_the_results": {"known_limit": "Over the 6 cells of amorphous Si₂₉B₂₈Al₂₇Zr₁₆ oxynitride with 19% N, 9 of the 66 B atoms have only two neighbours. The learned potential's fast quench often leaves such atoms, so boron's coordination here, and the properties that depend on it, needn't be a real glass's."}, "run_times": ["melt and quench on the learned potential PET-MAD-S 1.6 (with VASP's single points, to correct its pressure), 6 runs (98 to 103 atoms): 3,826 to 7,355 s each on 4 vCPUs (AMD EPYC, Intel Xeon).", "r²SCAN+rVV10 relaxation in VASP, 6 runs (98 to 103 atoms): 245 to 731 s each on 16 vCPUs (AMD EPYC, Intel Xeon).", "r²SCAN response to a field in VASP, 4 runs (98 to 103 atoms): 856 to 1,179 s each on 16 vCPUs (AMD EPYC, Intel Xeon).", "r²SCAN+rVV10 force constants in VASP, 4 runs (98 to 103 atoms): 455 to 795 s each on 16 vCPUs (AMD EPYC, Intel Xeon).", "r²SCAN+rVV10 elastic constants in VASP, 6 runs (98 to 103 atoms): 543 to 947 s each on 16 vCPUs (AMD EPYC, Intel Xeon).", "HSE06 levels in VASP, 4 runs (98 to 103 atoms): 120 to 177 s each on 16 vCPUs (AMD EPYC, Intel Xeon).", "r²SCAN optical spectrum in VASP, 4 runs (98 to 103 atoms): 461 to 578 s each on 16 vCPUs (AMD EPYC, Intel Xeon)."]}